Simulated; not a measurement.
{"formula": "In2SiTe", "space_group": "I-42d", "property": "Bader charges", "method": {"name": "r²SCAN+rVV10, with Bader's analysis of the density", "program": "our DFT code", "known_error": "In our tests on over 100 crystals, our DFT code's and VASP's mean charges of an element differed by 0.01 e in the median, and by about 0.3 e at most, in perchlorates, where our DFT code's match a calculation with all the electrons."}, "notes": ["A Bader charge is not an oxidation state: in a salt it's usually smaller, and in an alloy it also counts how the atoms share the space.", "Our own script averages the atoms' charges, and gives any maximum of the density on a bond between two like atoms of a non-metal or metalloid to those atoms.", "The values leave out spin–orbit coupling.", "The remaining notes are on the crystal's structure and ground state.", "Without spin–orbit coupling, a narrow gap in r²SCAN+rVV10 of a compound of Sb, Te, Hg or Tl can be too wide as well as too narrow.", "With spin–orbit coupling a gap in r²SCAN+rVV10 is usually too narrow, so it needn't be nearer the real one than the gap without."], "values": {"mean_charges_e": {"In": 0.55, "Si": -0.41, "Te": -0.68}, "mean_basin_volumes_Å3": {"In": 26.6, "Si": 28.7, "Te": 44.0}}, "structure": {"cell": {"a": 6.312, "c": 12.643}, "sites": [["In", "8d", 0.2011, 0.25, 0.125], ["Si", "4a", 0, 0, 0], ["Te", "4b", 0, 0, 0.5]], "relaxed_in": "r²SCAN+rVV10", "starting_structure": "a calculated one from the Alexandria database"}, "ground_state": {"method": "r²SCAN+rVV10", "program": "our DFT code", "energy_above_hull_meV_per_atom": 81, "magnetic_order": "none"}, "run_times": {"this_property": ["Our DFT code, r²SCAN+rVV10 single point with Bader charges (8 atoms, 147 k-points): 29 s on 4 vCPUs (AMD EPYC)."]}}